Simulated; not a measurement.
{"formula": "CrMnRh4Ga2", "space_group": "P4/mmm", "property": "magnetic ground state among collinear orders", "method": {"name": "r²SCAN", "program": "dft", "known_error": "On metals of V to Ni other than oxides and halides in our tests, it told rightly whether a magnet has a net moment or is an antiferromagnet in 82 of 96, made strong magnets' net moments 14% too large on average, and gave moments to 13 of 22 that have no magnetic order. Its competing phases and elements may have used any of our builds. Put on one zero, their energies agreed within 0.13 meV per atom in nine of ten, but about one magnetic run in fifty ended in another state."}, "notes": ["The moments are spins alone, and a site's is that within a sphere whose radius is about 0.4 of its atom's shortest bond.", "A label such as Ga1 counts that element's sites, in the structure's order.", "Plain r²SCAN's moments in the antiferromagnetic metals that we tested were about right where the measured ones are large, but 1 to 2 μB too high where those are about 2 μB or less. Plain r²SCAN also gives moments, small or large, to many metals that have no magnetic order."], "caution": "Some of these results are doubtful; see the notes after them.", "values": {"magnetic_order": "antiferromagnetic", "kind_of_order_is_decided_in_this_method": true, "net_moment_μB_per_formula_unit": 0.0, "site_moments_μB": {"Cr": [2.76, -2.76], "Mn": [3.92, -3.92], "Rh": [0.22, -0.22], "Ga1": [0.03, -0.03]}, "list_of_orders": [{"order": "the ground state's order (spins opposed in all of the Cr–Cr pairs at 4.24 Å, half of the Cr–Mn pairs at 4.26 Å and all of the Cr–Cr pairs at 6.05 Å)", "energy_meV_per_magnetic_atom": -7.0}, {"order": "parallel spins", "energy_meV_per_magnetic_atom": 0}, {"order": "Cr opposed to Mn (spins opposed in none of the Cr–Cr pairs at 4.24 Å, all of the Cr–Mn pairs at 4.26 Å and none of the Cr–Cr pairs at 6.05 Å)", "energy_meV_per_magnetic_atom": 7.8}]}, "structure": {"cell": {"a": 4.245, "c": 6.051}, "sites": [["Cr", "1a", 0, 0, 0], ["Mn", "1d", 0.5, 0.5, 0.5], ["Rh", "4i", 0, 0.5, 0.2463], ["Ga", "1b", 0, 0, 0.5], ["Ga", "1c", 0.5, 0.5, 0]], "relaxed_in": "r²SCAN", "starting_structure": "a calculated one from the Open Quantum Materials Database"}, "ground_state": {"method": "r²SCAN", "program": "dft", "energy_above_hull_meV_per_atom": 0}, "notes_on_the_results": {"notes": ["By their coarse meshes of k-points, the list's energies can be several meV off.", "Spins are opposed in all of the Cr–Cr pairs at 4.24 Å and in none of the Mn–Mn pairs at 4.24 Å.", "This is the lowest state found from ten collinear starts. The list's distances and energies, per Cr or Mn atom, are from rougher runs with fewer k-points, on the structure relaxed from parallel spins. With the two compared states relaxed and with the full k-points, this state lies 9.3 meV per Cr or Mn atom below parallel spins. The list leaves out further states, from +7.8 up.", "In its magnetic order, a distortion shifts atoms by up to 0.02 Å, which is averaged out in the structure that is given."]}}